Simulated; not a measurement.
{"formula": "CoPdAu", "space_group": "P4/nmm", "property": "plasma frequency and Fermi velocity", "method": {"name": "r²SCAN", "program": "The DFT code and BoltzTraP2 26.3.1", "known_error": "In our tests on 28 metals, its plasma frequencies missed the measured ones by 13% in the median and were mostly too high, most of all in the magnets Fe and FeSn, at 1.7 and 2.6 times the measured."}, "notes": ["BoltzTraP2 interpolated the bands from 225 irreducible k-points. The sums over the Fermi surface are at 300 K, without spin–orbit coupling. The plasma frequency is Drude's, unscreened. All electrons are taken to have one mean free path λ, which isn't calculated. Correlations that make electrons heavier are left out.", "These are the figures of the magnetic order that is given, and can change much with that order.", "The remaining notes are on the crystal's structure and ground state.", "r²SCAN puts the magnetic metals Cr, Fe and Co too low in energy beside many of their compounds, so one that has been made can seem unstable, most of all where that element is among its competing phases.", "r²SCAN can give a metal moments that are too large, or that the real one lacks, and can choose the wrong order."], "caution": "The crystal's structure or ground state is in some doubt; see the notes after the results.", "values": {"plasma_frequency_eV": 5.75, "rms_fermi_velocity_1e5_m_per_s": 5.06, "resistivity_times_mean_free_path_1e-16_ohm_m2": 10.4, "lowest_plasma_frequency_eV": 5.6, "highest_plasma_frequency_eV": 5.83, "resistivity_times_mean_free_path_along_best_axis_1e-16_ohm_m2": 9.41, "resistivity_times_mean_free_path_along_worst_axis_1e-16_ohm_m2": 13.2, "spin_polarisation_of_current_percent": 57}, "structure": {"origin_choice": 2, "cell": {"a": 2.909, "c": 10.386}, "sites": [["Co", "2c", 0.25, 0.25, 0.0574], ["Pd", "2c", 0.25, 0.25, 0.7879], ["Au", "2c", 0.25, 0.25, 0.4008]], "relaxed_in": "r²SCAN", "starting_structure": "a calculated one from the Alexandria database"}, "ground_state": {"method": "r²SCAN", "program": "dft", "energy_above_hull_meV_per_atom": 53, "magnetic_order": "ferromagnetic", "kind_of_order_is_decided_in_this_method": false}, "notes_on_the_results": {"notes": ["The plasma frequency is 5.83 eV in the ab plane and 5.60 along c, with a root mean square of 5.75.", "The resistivity times λ is 9.41 × 10⁻¹⁶ Ω m² in the ab plane and 13.2 along c, with a harmonic mean of 10.4.", "The mean plasma frequency is 5.11 eV for the majority spin and 2.65 eV for the minority spin, which add in squares. In these sums the two spins have 0.12 and 0.61 states per eV and atom, with root-mean-square velocities of 11.1 and 2.55 × 10⁵ m/s. With one relaxation time, the current's spin polarisation is 57%, in favour of the majority spin.", "The remaining notes are on the crystal's structure and ground state.", "The magnetic order is undecided, since the lowest states are too close to rank with confidence."]}, "run_times": {"this_property": ["r²SCAN single point with band energies, 3 runs (6 atoms, 1,152 k-points, spin-polarised): from 12 s (bands at 90 k-points) to 21 s (bands at 320 k-points) on 16 vCPUs (AMD EPYC), summing to 51 s.", "BoltzTraP2, band interpolation and Boltzmann transport, 2 runs (6 atoms, 14 bands): 25 s (225 irreducible k-points) and 30 s (90 irreducible k-points) on 4 vCPUs (AMD EPYC).", "Together these used 17 vCPU-minutes."]}}